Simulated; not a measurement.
{"formula": "Ti2In0.75Ga0.25N", "space_group": "P6_3/mmc", "property": "random alloy", "of": {"alloy": "Ti2In1-xGaxN", "x": 0.25}, "method": {"name": "r²SCAN on a special quasirandom cell of 64 atoms, at 0 K and without the entropy of mixing", "program": "The DFT code, and icet 4.0 for the arrangement", "known_error": "We have no test on such alloys, and in our tests on six alloys of two metals, the mixing energy missed the measured or fitted one by 17 meV per atom on average, and by 48 in Cu–Au."}, "notes": ["Neither end member was found to have moments, and the cell was calculated without spin.", "The cell holds only 4 Ga atoms, so it is a rough stand-in for a random alloy.", "The distances are means over each shared site's 12 nearest atoms.", "Our list of phases has no other structure of this formula, so none was compared."], "structure": {"cell": {"a": 3.047, "c": 13.877}, "sites": [["Ti", "4f", "1/3", "2/3", 0.5814], [{"In": 0.75, "Ga": 0.25}, "2c", "1/3", "2/3", 0.25], ["N", "2a", 0, 0, 0]], "relaxed_in": "r²SCAN", "starting_structure": "one between the relaxed Ti2InN and Ti2GaN, both begun in the structure of Ti2InN, which is a calculated one from the Materials Project"}, "values": {"mixing_energy_meV_per_atom": 7.0, "interaction_parameter_eV_per_shared_site": 0.149, "formation_energy_eV_per_atom": -1.232, "density_g_per_cm3": 6.35, "volume_Å3_per_atom": 13.95, "volume_above_vegards_law_percent": 0.0, "mean_nearest_neighbour_distances_Å": {"Ti–In": 2.94, "Ti–Ga": 2.9, "In–In": 3.06, "In–Ga": 3.03, "Ga–Ga": 2.99}}, "ground_state": {"method": "r²SCAN", "program": "dft", "energy_above_hull_meV_per_atom": 7}, "notes_on_the_results": {"notes": ["The mixing energy takes the end members on the cell's own k-points, and would be 7.1 meV per atom with them on their usual meshes. In our tests on small cells of metals, the k-points left errors of up to 4 meV per atom in the mixing energy.", "The structure is the supercell's average, in Ti2InN's symmetry, and the atoms lie up to 0.06 Å from its sites. A learned potential took the relaxation's first steps, and DFT finished it.", "The formation energy is relative to ω-Ti (lower in r²SCAN than its usual form), α-Ga, tetragonal In and N₂ molecules."]}, "run_times": {"this_property": ["r²SCAN single point, 14 runs (8 atoms): from 3 s (432 k-points, light settings) to 79 s (432 k-points, spin-polarised, light settings) on 4 vCPUs, summing to 5.0 min.", "r²SCAN single point, 5 runs: from 10 s (16 atoms, 216 k-points, spin-polarised, light settings) to 15 min (64 atoms, 108 k-points) on 16 vCPUs, summing to 16 min.", "r²SCAN relaxation, 2 runs (8 atoms, 432 k-points): 14 s (5 steps) and 33 s (6 steps) on 4 vCPUs (AMD EPYC).", "r²SCAN relaxation (64 atoms, 60 k-points, 4 steps): 17 min on 16 vCPUs (AMD EPYC).", "r²SCAN single point with band energies, 2 runs (8 atoms, 507 k-points): 9 s (bands at 164 k-points) and 9 s (bands at 174 k-points) on 4 vCPUs (AMD EPYC).", "The learned potential PET-MAD, first guess at the structure, which DFT may not use (8 atoms): 14 s on 4 vCPUs (AMD EPYC).", "The learned potential PET-MAD, relaxations of the shaken end members, with the choice of their supercell, 2 runs: 35 s (64 atoms) and 64 s (120 atoms) on 4 vCPUs (AMD EPYC).", "HSE06 single point with band energies, 2 runs (8 atoms, 162 k-points, bands at 7 k-points): 68 to 83 s each on 16 vCPUs (AMD EPYC).", "icet and the learned potential PET-MAD, search for a special quasirandom structure, and its relaxation to start DFT from (64 atoms): 21 s on 4 vCPUs (Intel Xeon).", "Together these used 10 vCPU-hours.", "Its runs, timed or not, include those on its pure end members."]}}